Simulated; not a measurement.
{"formula": "MnFeNiSn", "space_group": "F-43m", "property": "orbital make-up of the electronic states", "method": {"name": "r²SCAN, with Löwdin's projections of the states", "program": "our DFT code", "known_error": "In our tests on 61 crystals, our DFT code and VASP agreed within 0.05 eV on a centre and 1 point on a share nine times in ten, but another choice of orbitals often changes a share by 10 to 60% of itself, and typically moves a centre by 0.1 eV, or by 0.3 for an early metal's d and 0.7 for a metal's p."}, "notes": ["Our DFT code projects the states on free atoms' orbitals, made orthogonal by Löwdin's method, and our own script averages over energy, so counts and shares are approximate.", "A shell's centre is the mean energy of the middle 80% of its filled states, over all its element's atoms, and its marks are the means around their 10% and 90% points. Its count includes its share of the bonds, so a formally empty shell has one too.", "Energies are from the Fermi level, and states are counted down to −12 eV, or −17 for Sn 5s and Sn 5p. A shell may have gaps between its marks, so its centre is a mean and needn't be a level. Weight in a distant band can pull a mark far out, and the centre too.", "Densities of states are of both spins, and are converged to about 5%, except beside narrow peaks and in dips. Those at the Fermi level are averaged over about 0.1 eV, so beside a steep edge they take in its tail.", "The rest of the states lies in shells that aren't named, such as most elements' outer s, or in no orbital, as between the atoms. Most metals' empty p shells aren't projected on, so their neighbours' counts and shares take in part of that weight.", "These states are calculated without spin–orbit coupling, which would split Sn 5p.", "The remaining notes are on the crystal's structure and ground state.", "r²SCAN puts the magnetic metals Cr, Fe and Co too low in energy beside many of their compounds, so one that has been made can seem unstable, most of all where that element is among its competing phases.", "r²SCAN can give a metal moments that are too large, or that the real one lacks, and can choose the wrong order."], "caution": "The crystal's structure or ground state is in some doubt; see the notes after the results.", "values": {"filled_shells": {"Mn 3d": {"electrons_per_atom": 5.7, "centre_eV": -2.6, "lower_mark_eV": -4.4, "upper_mark_eV": -0.9}, "Fe 3d": {"electrons_per_atom": 7.0, "centre_eV": -1.76, "lower_mark_eV": -3.9, "upper_mark_eV": -0.4}, "Ni 3d": {"electrons_per_atom": 8.9, "centre_eV": -2.12, "lower_mark_eV": -3.7, "upper_mark_eV": -1.0}, "Sn 5s": {"electrons_per_atom": 1.4, "centre_eV": -8.71, "lower_mark_eV": -10.2, "upper_mark_eV": -4.3}, "Sn 5p": {"electrons_per_atom": 3.3, "centre_eV": -4.09, "lower_mark_eV": -6.2, "upper_mark_eV": -1.3}}, "states_at_the_fermi_level_per_eV_per_atom": 0.44, "mean_states_per_eV_per_atom_in_ranges_from_the_fermi_level": {"−1.5 to 0 eV": 1.15, "−0.3 to 0 eV": 0.79, "0 to 0.3 eV": 0.41, "0 to 1.5 eV": 0.44}, "shares_at_the_fermi_level_percent": {"Fe 3d": 42, "Mn 3d": 20, "Ni 3d": 14, "Sn 5p": 11, "Sn 5s": 1, "the rest": 11}, "states_at_the_fermi_level_per_eV_per_atom_of_its_element": {"Mn 3d": 0.36, "Fe 3d": 0.74, "Ni 3d": 0.24, "Sn 5s": 0.025, "Sn 5p": 0.2}}, "structure": {"cell": {"a": 6.032}, "sites": [["Mn", "4a", 0, 0, 0], ["Fe", "4c", 0.25, 0.25, 0.25], ["Ni", "4d", 0.75, 0.75, 0.75], ["Sn", "4b", 0.5, 0.5, 0.5]], "relaxed_in": "r²SCAN", "starting_structure": "a calculated one from the Open Quantum Materials Database"}, "ground_state": {"method": "r²SCAN", "program": "our DFT code", "energy_above_hull_meV_per_atom": 97, "magnetic_order": "ferrimagnetic"}, "notes_on_the_results": {"notes": ["Within 1.5 eV of the Fermi level the density of states, per eV and atom and averaged over about 0.1 eV, is highest (1.90) at the lower end of that range. Within 1.5 eV of the Fermi level it is lowest (0.34) at +0.75 eV.", "The remaining notes are on the crystal's structure and ground state.", "In its magnetic order, a distortion shifts atoms by up to 0.02 Å, which is averaged out in the structure that is given."]}, "run_times": {"this_property": ["Our DFT code, r²SCAN single point with density of states (16 atoms, 6×6×6 k-mesh, 11×11×11 k-mesh for the density of states, spin-polarised): 51 s on 16 vCPUs (AMD EPYC)."]}}